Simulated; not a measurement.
{"step": "H in the O vacancy → the vacancy + H on a nearby anion, in a cell of charge +1", "site": "a vacancy of O", "place": "0.1 Å into the amorphous InGaZnO₄ from interface 2, amorphous InGaZnO₄ over amorphous HfO₂", "stack": "amorphous HfO₂ on amorphous InGaZnO₄", "series": ["the reactions of one O vacancy (at O125, a vacancy of O) in a stack of amorphous HfO₂ on amorphous InGaZnO₄, by the reagent", "the step H in the O vacancy → the vacancy + H on a nearby anion, in a cell of charge +1, at the O vacancy of amorphous HfO₂ in a stack of amorphous HfO₂ on amorphous InGaZnO₄, by its depth at interface 2, amorphous InGaZnO₄ over amorphous HfO₂", "H in the O vacancy → the vacancy + H on a nearby anion, in a cell of charge +1, at the vacancy that O125 leaves in a stack of amorphous HfO₂ on amorphous InGa₃Zn₂O₈, and in stacks made from the same glass, by the channel's share of In among In and Ga"], "model": "The clean cell has 260 atoms and is 11.0 × 11.0 Å in the plane. It repeats 14 Å of amorphous InGaZnO₄ and 12 Å of amorphous HfO₂, with no vacuum. The periodic stack has 14 Å of amorphous InGaZnO₄ and 12 Å of amorphous HfO₂, with two abrupt interfaces and no hydrogen. Both glasses were melted and quenched together, with walls to keep their cations from mixing, on the learned potential NEP89, and then annealed on the learned potential PET-MAD, while a restraint kept the layers from polarising along the normal. This one was chosen from 8 that r²SCAN relaxed, by their energies, gaps, built-in fields and odd coordinations. r²SCAN aged it by keeping whichever of 280 local disturbances lowered it, and relaxed its atoms and its period at a fixed area. It is one model of many possible local structures.", "method": "Plane-wave PAW DFT in our DFT code, with waves that fade out about a cutoff of 510 eV and end at 561, the one k-point (¼, ¼, ¼) and 0.01 eV of Gaussian smearing. A model of springs sketched routes for this step, with its possible partners and the sides from which they meet. A learned potential followed those, and proposed 4 routes. The meta-GGA r²SCAN took a single point at each one's top, and relaxed the ends of each, with all atoms free in a fixed lattice. It ran a climbing-image nudged elastic band of five inner images on 1 of them. The screened hybrid HSE06 then relaxed that route's ends and band again. The values in the double range-separated hybrid HISS are single points on HSE06's structures. A charge's periodic images are removed by this study's own solution of Komsa and Pasquarello's model for layered dielectrics. A band edge is the bulk's in the same functional, lined up by the potential in its layer. Every functional's start, top and end were solved with a search for lower electronic states. This is one step at one site of one model, and another mechanism can be lower. The energies have no vibrations, tunnelling or temperature.", "known_errors": "Against 10 measured activation energies of H₂'s reaction with dangling bonds and of the H's loss, with zero-point terms, HSE06 was 0.35 eV off on average (16% of their size). That missed our marks, but beat predicting no change between like cases. The others' mean misses were: HISS 0.36 eV (17%), r²SCAN 0.39 eV (18%). At the Si and Ge of a channel, its barriers counted from H₂ in the gas were on average 0.33 eV too low (21%), and its energies to free an H atom 0.48 eV too high (18%). Some of the measured barriers count from H₂ dissolved in the oxide, which could move that first error by 0.1 eV (6%) either way. Those are all in Si, SiGe, SiC or SiO₂, and no other material's, passivant's or step's energy was checked. In 162 cases drawn at random, a wider search from another seed found a top over 0.1 eV lower in r²SCAN for 11, by up to 1.05 eV (65% of its barrier). In 124 cases, VASP's r²SCAN barrier on the same structures differed by 0.01 eV on average (0.9%).", "notes": ["In r²SCAN the program warned that an end may lie above its minimum, which would make the barrier from it too low.", "In r²SCAN another route's end, with the products placed otherwise, lies 0.83 eV under this one's, so the barrier from there is that much higher.", "The two paths differ in whether O106–Hf162 and Zn43–O181 change, so some of the functionals' spread may come from that."], "conventions": "The reaction energy is the end's less the start's. Each is this route's own local minimum, with the reactants or the products side by side, and their lowest form can lie well under it. Atoms keep their numbers in the clean stack, but for added ones and the site's own H, which follow those, and z runs across the layers. Each near atom is given in one periodic image, so a bond may cross the cell's edge. An IAO charge is an atom's charge in our DFT code's intrinsic atomic orbitals. This thin cell's gap is wider than the bulk's, so it can hold a carrier on atoms that it would leave in a thick layer.", "bonds_in_HSE06": {"broken": ["In39–O102", "In39–O181", "In39–H261", "O106–Hf162", "Hf162–H261"], "formed": ["Zn43–O181", "Zn53–O98", "O204–H261"]}, "barrier_eV": {"HSE06": 1.28, "HISS": 1.43, "r²SCAN": 1.28}, "reverse_barrier_eV": {"HSE06": 0.4, "HISS": 0.42, "r²SCAN": 0.27}, "reaction_energy_eV": {"HSE06": 0.88, "HISS": 1.01, "r²SCAN": 1.0}, "agreement_of_the_functionals": {"spread_of_the_barrier": "0.15 eV, or 12% of HSE06's barrier", "all_give_the_reaction_energy_one_sign": true}, "paths": {"HSE06": {"distance_along_it_angstrom": [0.0, 0.78, 1.55, 2.31, 3.13, 3.96, 4.87], "uncorrected_energy_eV": [0.0, 0.06, 0.36, 1.28, 0.89, 0.92, 0.87], "lengths_angstrom": {"In39–O102": [2.32, 2.37, 2.53, 2.61, 2.8, 2.99, 3.3], "In39–O181": [2.35, 2.28, 2.21, 2.29, 2.43, 2.74, 3.3], "In39–H261": [1.87, 1.83, 1.75, 1.88, 2.22, 2.3, 2.49], "Zn43–O181": [2.66, 2.71, 2.74, 2.76, 2.75, 2.6, 2.3], "Zn53–O98": [2.63, 2.61, 2.55, 2.47, 2.18, 2.13, 2.08], "O106–Hf162": [2.23, 2.23, 2.25, 2.24, 2.29, 2.48, 2.86], "Hf162–H261": [2.3, 2.39, 2.46, 2.41, 2.59, 2.71, 2.9], "O204–H261": [2.54, 2.49, 2.15, 1.31, 0.98, 0.97, 0.96]}}, "r²SCAN": {"distance_along_it_angstrom": [0.0, 0.9, 1.64, 2.45, 3.19, 4.03, 4.96], "uncorrected_energy_eV": [0.0, 0.08, 0.35, 1.28, 0.98, 1.02, 1.0], "lengths_angstrom": {"In39–O102": [2.32, 2.36, 2.5, 2.57, 2.71, 2.87, 3.23], "In39–O181": [2.37, 2.29, 2.22, 2.3, 2.39, 2.61, 3.27], "In39–H261": [1.89, 1.85, 1.77, 1.89, 2.19, 2.28, 2.48], "Zn53–O98": [2.6, 2.56, 2.49, 2.4, 2.16, 2.12, 2.07], "Hf162–H261": [2.29, 2.35, 2.44, 2.4, 2.58, 2.71, 2.92], "O204–H261": [2.56, 2.5, 2.2, 1.31, 0.99, 0.97, 0.97]}}}, "hydrogen's_vibrations_in_r²SCAN": {"moving_atoms_with_all_others_held": ["H261"], "harmonic_modes_per_cm": {"start": [726, 912, 1207], "top": ["1015i", 872, 1174], "end": [594, 797, 3592]}, "zero_point_energy_to_add_eV": {"barrier": {"H": -0.05, "D": -0.035}, "reverse_barrier": {"H": -0.182, "D": -0.129}, "reaction_energy": {"H": 0.133, "D": 0.094}}}, "rates": {"about": "Estimates as (kT/h) exp(−barrier/kT), with any zero-point term above, and with no entropy or tunnelling. They are for atoms that already lie as at that end, so the supply of a reactant isn't in them. A barrier under 0.15 eV has none, nor has a path with no top between its ends, or an end that is held or that lies over a dip. The isotope ratio is from the harmonic partition functions of the modes above. An error of 0.1 eV is a factor of 18 at 125 °C, and of 6 at 400 °C.", "forward at 125 °C": {"log10_per_second": {"HSE06": -2.7, "HISS": -4.5, "r²SCAN": -2.7}, "spread_in_decades": 1.8, "rate_over_that_with_D_for_every_moving_H": 1.7}, "forward at 400 °C": {"log10_per_second": {"HSE06": 3.9, "HISS": 2.8, "r²SCAN": 3.9}, "spread_in_decades": 1.1, "rate_over_that_with_D_for_every_moving_H": 1.5}, "reverse at 125 °C": {"log10_per_second": {"HSE06": 10.2, "HISS": 9.9}, "spread_in_decades": 0.3, "rate_over_that_with_D_for_every_moving_H": 5.2}, "reverse at 400 °C": {"log10_per_second": {"HSE06": 11.5, "HISS": 11.4}, "spread_in_decades": 0.1, "rate_over_that_with_D_for_every_moving_H": 2.8}}, "electrons_in_HSE06": {"gap of amorphous InGaZnO₄, eV": 2.62, "start": {"iao_charges": {"H261": -0.28, "Hf162": 1.51, "Zn50": 1.5, "In39": 1.05, "Hf155": 1.54, "O204": -0.91}, "localised orbitals over the valence edge of amorphous InGaZnO₄": [{"eV": 5.36, "spin": "both", "filling": 0.0, "largest_shares": {"In39": 0.1, "H261": 0.07, "Hf162": 0.04, "Hf155": 0.04}}]}, "top": {"iao_charges": {"H261": 0.09, "Hf162": 1.53, "Zn50": 1.49, "In39": 0.64, "Hf155": 1.54, "O204": -0.87}, "localised orbitals over the valence edge of amorphous InGaZnO₄": [{"eV": 1.74, "spin": "both", "filling": 1.0, "largest_shares": {"H261": 0.25, "In39": 0.18, "O204": 0.17, "O70": 0.05}}, {"eV": 5.73, "spin": "both", "filling": 0.0, "largest_shares": {"Hf162": 0.1, "H261": 0.05, "Hf155": 0.04, "O256": 0.03}}]}, "end": {"iao_charges": {"H261": 0.37, "Hf162": 1.48, "Zn50": 1.49, "In39": 0.41, "Hf155": 1.52, "O204": -0.82}, "localised orbitals over the valence edge of amorphous InGaZnO₄": [{"eV": 1.58, "spin": "both", "filling": 1.0, "largest_shares": {"In39": 0.35, "O230": 0.07, "O61": 0.06, "Hf162": 0.06}}, {"eV": 5.39, "spin": "both", "filling": 0.0, "largest_shares": {"In39": 0.1, "Hf162": 0.06, "Hf155": 0.04, "O70": 0.03}}]}}, "ends_in_HSE06": {"start": [{"atom": "H261", "bonds_angstrom": {"In39": 1.871, "Hf162": 2.299}, "bond_angles_degrees": [127.1]}, {"atom": "Hf162", "bonds_angstrom": {"O247": 1.99, "O256": 2.039, "O204": 2.042, "O219": 2.105, "O106": 2.233, "H261": 2.299, "O99": 2.523}}, {"atom": "Zn50", "bonds_angstrom": {"O230": 1.882, "O96": 1.895, "O103": 2.018, "O70": 2.066}, "bond_angles_degrees": [89.4, 97.1, 97.9, 100.8, 125.1, 152.3]}, {"atom": "In39", "bonds_angstrom": {"H261": 1.871, "O225": 2.147, "O70": 2.17, "O61": 2.267, "O102": 2.325, "O181": 2.346}}, {"atom": "Hf155", "bonds_angstrom": {"O189": 2.026, "O230": 2.06, "O186": 2.079, "O256": 2.084, "O192": 2.171, "O106": 2.359, "O238": 2.623}}, {"atom": "O204", "bonds_angstrom": {"Zn53": 1.935, "Hf162": 2.042, "Hf145": 2.048}, "bond_angles_degrees": [109.8, 113.0, 127.2]}], "end": [{"atom": "H261", "bonds_angstrom": {"O204": 0.962}}, {"atom": "Hf162", "bonds_angstrom": {"O247": 1.966, "O256": 1.979, "O219": 2.067, "O99": 2.122, "O204": 2.225}}, {"atom": "Zn50", "bonds_angstrom": {"O230": 1.912, "O96": 1.933, "O103": 2.002, "O70": 2.074, "In39": 2.811}}, {"atom": "In39", "bonds_angstrom": {"O61": 2.151, "O225": 2.26, "O70": 2.378, "Zn50": 2.811}, "bond_angles_degrees": [46.2, 73.1, 108.6, 128.8, 130.2, 156.1]}, {"atom": "Hf155", "bonds_angstrom": {"O189": 2.019, "O230": 2.076, "O186": 2.115, "O256": 2.119, "O192": 2.125, "O106": 2.239, "O238": 2.814}}, {"atom": "O204", "bonds_angstrom": {"H261": 0.962, "Zn53": 2.126, "Hf145": 2.224, "Hf162": 2.225}, "bond_angles_degrees": [87.4, 101.4, 104.4, 105.9, 126.5, 134.2]}]}, "near_atoms_in_HSE06_angstrom": {"start": {"H261": [-0.17, -1.4, 0.16], "O204": [-0.2, 0.86, -1.01], "In39": [1.35, -0.74, 1.03], "Hf162": [-0.95, -0.81, -1.92], "O225": [2.36, 0.48, -0.43], "Zn53": [-1.55, 1.89, -0.1], "O99": [-2.8, 0.24, -0.58], "Hf145": [1.4, 1.57, -2.08], "O110": [-1.12, 2.49, 1.68], "O102": [0.95, 0.85, 2.67], "O219": [0.49, 0.0, -3.22], "O61": [2.5, -2.08, -0.39], "Zn50": [-1.03, -2.22, 2.27], "O96": [-1.71, -0.46, 2.33], "Zn46": [-3.1, -0.84, 1.01], "O106": [0.18, -2.71, -2.22], "O107": [2.07, 2.76, 0.89], "Ga13": [0.69, 2.68, 2.23], "O70": [0.94, -1.89, 2.82], "O67": [0.21, 3.54, -1.15], "O256": [-2.14, -2.44, -1.61], "O230": [-0.49, -3.77, 1.35], "O181": [3.39, -0.06, 1.97], "Ga7": [3.52, 1.47, 0.71], "Hf155": [-1.06, -3.92, -0.62], "O94": [-2.41, 3.02, -1.45], "O247": [-2.1, -0.41, -3.49], "O238": [-3.13, -2.78, 0.52], "O98": [-3.94, 2.87, 0.44], "Zn43": [-5.32, 0.92, 2.92]}, "top, those over 0.1 Å from the start": {"H261": [0.0, 0.0, 0.0], "In39": [1.3, -0.8, 1.1], "Hf162": [-1.07, -0.81, -2.0], "O225": [2.38, 0.53, -0.52], "Zn53": [-1.65, 1.94, -0.08], "O102": [0.88, 0.97, 2.96], "Zn50": [-0.99, -2.13, 2.35], "O96": [-2.13, -0.61, 2.53], "Zn46": [-3.2, -0.87, 0.93], "O70": [0.91, -1.85, 2.99], "O230": [-0.34, -3.5, 1.19], "O181": [3.26, -0.04, 1.97], "O247": [-2.15, -0.44, -3.58]}, "end, those over 0.1 Å from the start": {"H261": [0.07, 1.02, 0.21], "O204": [-0.29, 1.04, -0.68], "In39": [0.98, -1.27, 0.54], "Hf162": [-1.29, -0.63, -1.75], "O225": [2.29, 0.31, -0.41], "Zn53": [-1.95, 2.1, 0.11], "O110": [-1.15, 2.55, 1.78], "O102": [0.9, 0.99, 2.95], "O219": [0.28, 0.05, -2.91], "O61": [2.57, -2.3, -0.48], "O106": [0.22, -2.99, -2.31], "O107": [1.94, 2.67, 0.85], "Ga13": [0.67, 2.72, 2.34], "O70": [0.93, -2.0, 2.8], "O67": [0.29, 3.52, -1.26], "O181": [3.55, 0.06, 2.13], "Ga7": [3.39, 1.39, 0.77], "Hf155": [-0.98, -3.98, -0.7], "O98": [-3.9, 2.76, 0.41], "Zn43": [-5.47, 0.93, 2.9]}}, "run_times": ["r²SCAN relaxation in our DFT code (260 atoms): 120 s on 16 vCPUs (AMD EPYC).", "r²SCAN single point with a search for lower states in our DFT code, 4 runs (260 atoms): 162 to 368 s each on 32 vCPUs (AMD EPYC, Intel Xeon).", "sketches of the reaction's routes from a model of springs: 6 s on 2 vCPUs (AMD EPYC).", "searches for saddles and their ends with a learned potential, and not DFT (260 atoms): 42 s on one shared H100.", "r²SCAN single point in our DFT code, 4 runs (260 atoms): 94 to 148 s each on 16 vCPUs (Intel Xeon).", "r²SCAN relaxation of a reaction's end in our DFT code, 8 runs (260 atoms): 220 to 1,459 s each on 16 vCPUs (AMD EPYC, Intel Xeon).", "r²SCAN elastic band in our DFT code (260 atoms): 1,235 s on 32 vCPUs (Intel Xeon).", "HSE06 relaxation in our DFT code (260 atoms): 395 s on 32 vCPUs (AMD EPYC).", "HSE06 single point with a search for lower states in our DFT code (260 atoms): 70 s on one H100.", "HSE06 relaxation of a reaction's end in our DFT code, 2 runs (260 atoms): 27 to 28 s each on one H200.", "HSE06 elastic band in our DFT code (260 atoms): 139 s on one H200.", "HSE06 single point with a search for lower states in our DFT code, 3 runs (260 atoms): 59 to 68 s each on one H200.", "HISS single point with a search for lower states in our DFT code, 4 runs (260 atoms): 81 to 98 s each on one H200.", "r²SCAN displacements of hydrogen in our DFT code, 3 runs (260 atoms): 314 to 501 s each on 16 vCPUs (AMD EPYC, Intel Xeon)."]}